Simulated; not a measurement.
{"formula": "Mg2FeTaO6", "space_group": "R3", "property": "magnetic ground state among collinear orders", "method": {"name": "r²SCAN+U (U = 2.5 eV on Fe)", "program": "dft", "known_error": "On oxides and halides with a U in our tests, it told rightly whether a magnet has a net moment or is an antiferromagnet in 158 of 184, missed measured ordered moments by 0.3 μB on average, and gave an order to 10 of 11 that really have none. Its competing phases and elements may have used one too. Put on one zero, their energies agreed within 0.13 meV per atom in nine of ten, but about one magnetic run in fifty ended in another state."}, "notes": ["The moments are spins alone, and a site's is that within a sphere whose radius is about 0.4 of its atom's shortest bond.", "A label such as O1 counts that element's sites, in the structure's order.", "The values with spin–orbit coupling rest on a further run, with no atom moved and the spins started along c. All the others leave it out.", "In our tests on oxides, the gap in r²SCAN with a U missed measured ones by 0.5 eV on average, and was about as often too wide as too narrow."], "caution": "Some of these results are doubtful; see the notes after them.", "structure": {"cell": {"a": 5.14, "c": 13.881}, "sites": [["Mg", "3a", 0, 0, 0], ["Mg", "3a", 0, 0, 0.4987], ["Fe", "3a", 0, 0, 0.7129], ["Ta", "3a", 0, 0, 0.2084], ["O", "9b", 0.0373, 0.348, 0.2726], ["O", "9b", 0.042, 0.6832, 0.7746]], "relaxed_in": "r²SCAN+U (U = 2.5 eV on Fe)", "starting_structure": "a calculated one from the Alexandria database"}, "values": {"magnetic_order": "antiferromagnetic", "kind_of_order_is_decided_in_this_method": true, "net_moment_μB_per_formula_unit": 0.0, "site_moments_μB": {"Fe": [3.95, -3.95], "O1": [0.04, -0.04], "O2": [0.13, -0.13]}, "with_spin_orbit": {"sizes_of_spin_moments_μB": {"Fe": 3.95}}, "without_it_on_the_same_k_points": {"sizes_of_spin_moments_μB": {"Fe": 3.95}}, "list_of_orders": [{"order": "the ground state's order (spins opposed in none of the Fe–Fe pairs at 5.14 Å and all at 5.50 Å)", "energy_meV_per_magnetic_atom": -6.1}, {"order": "spins opposed in 2/3 of the Fe–Fe pairs at 5.14 Å and 1/3 at 5.50 Å", "energy_meV_per_magnetic_atom": -5.6}, {"order": "spins opposed in 2/3 of the Fe–Fe pairs at 5.14 Å and 2/3 at 5.50 Å", "energy_meV_per_magnetic_atom": -2.5}, {"order": "parallel spins", "energy_meV_per_magnetic_atom": 0}]}, "ground_state": {"method": "r²SCAN+U", "program": "dft", "energy_above_hull_meV_per_atom": 29}, "notes_on_the_results": {"notes": ["By their coarse meshes of k-points, the list's energies can be several meV off.", "Spins are parallel out to 5.14 Å, and opposed in all of the Fe–Fe pairs at 5.50 Å and in all at 7.53 Å. The spins form alternating (001) layers, 4.6 Å apart.", "This is the lowest state found from five collinear starts. The list's distances and energies, per Fe, are from rougher runs with fewer k-points, on the structure relaxed from parallel spins. With the full k-points, and relaxed only where that promised a gain, this state lies 6.1 meV per Fe below parallel spins. Relaxing this order promised next to no gain, so its structure is the one to which the parallel start relaxed. The list leaves out the state without moments, which lies at +3090."]}}